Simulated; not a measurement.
{"formula": "Rb2CeCl8", "space_group": "C2/m", "property": "spin–orbit splittings at the band edges", "method": {"name": "r²SCAN with spin–orbit coupling", "program": "dft", "known_error": "In our tests on 11 semiconductors with no atom heavier than tellurium, r²SCAN's split-off energies were typically 5% under the measured ones (in Carrier and Wei, arXiv:cond-mat/0403409), while its gaps are usually too narrow, and its spin splittings have had only one test against measurement (Sakano et al., arXiv:1205.3005)."}, "notes": ["The bands, and so the gap, were made self-consistent with spin–orbit coupling, with no atom moved.", "The crystal has an inversion, which with time reversal keeps every level twofold, so no band's spins are split.", "Coordinates of k are in the reciprocal axes of the conventional cell.", "The remaining notes are on the crystal's structure and ground state.", "The gap of a halide in r²SCAN+rVV10 is typically 25 to 35% too narrow, by our tests."], "caution": "The crystal's structure or ground state is in some doubt; see the notes after the results.", "structure": {"cell": {"a": 10.148, "b": 9.109, "c": 8.286, "beta": 111.77}, "sites": [["Rb", "4i", 0.2334, 0, 0.6225], ["Ce", "2a", 0, 0, 0], ["Cl", "4i", 0.2629, 0, 0.0168], ["Cl", "4i", 0.4281, 0, 0.3738], ["Cl", "8j", 0.0647, 0.1919, 0.2566]], "relaxed_in": "r²SCAN+rVV10", "starting_structure": "a calculated one from the Alexandria database"}, "values": {"r²SCAN_gap_without_the_coupling_eV": 1.47, "r²SCAN_gap_with_the_coupling_eV": 1.38, "valence_top_at": "zone-boundary point k = (0, 0, 0.5)", "conduction_bottom_at": "Γ", "valence_spin_splitting_meV": 0, "valence_spin_splitting_coefficient_α_eV_Å": 0, "conduction_spin_splitting_meV": 0, "conduction_spin_splitting_coefficient_α_eV_Å": 0}, "ground_state": {"method": "r²SCAN+rVV10", "program": "dft", "energy_above_hull_meV_per_atom": 50, "magnetic_order": "none"}, "notes_on_the_results": {"notes": ["Without the coupling, neither edge is a threefold level that lies clear of the other bands, so no split-off energy is given.", "The remaining notes are on the crystal's structure and ground state.", "The crystal's relaxation moved far from the starting structure."]}, "run_times": {"this_property": ["r²SCAN single point, 2 runs (11 atoms): 15 s (32 k-points) and 37 s (147 k-points) on 4 vCPUs (Intel Xeon).", "r²SCAN single point with band energies (11 atoms, 32 k-points, bands at 49 k-points): 8 s on 16 vCPUs (AMD EPYC).", "r²SCAN single point with band energies (11 atoms, 32 k-points, bands at 10 k-points): 11 s on 4 vCPUs (Intel Xeon).", "r²SCAN+SOC single point with band energies (11 atoms, 32 k-points, with a search for the band edges over many further k-points): 9 s on 16 vCPUs (AMD EPYC).", "Together these used 8.7 vCPU-minutes."]}}